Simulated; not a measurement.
{"formula": "TlInSe2", "space_group": "I4/mcm", "property": "a first look at the mean thermal expansion and, from orthorhombic up, each axis's", "method": {"name": "quasi-harmonic phonons in a learned potential, starting from the crystal as relaxed in r²SCAN+rVV10", "program": "the learned potential PET-MAD", "settings": {"potential": "PET-MAD"}, "in_general": "The potential, not DFT, relaxes the crystal, whose phonons are calculated with it pulled and pushed. Grüneisen's relation gives the expansion, at the volume of 0 K. A potential's phonons can change erratically with strain. Which axis expands most is often wrong. The potential gives the forces and stresses. Our own scripts relax the crystal and take its compliance and force constants by finite differences, phonopy interpolates those, and the scripts sum over the modes."}, "caution": "Some of these results are doubtful; see the notes after them.", "values": {"mean_linear_thermal_expansion_at_300_K_by_a_learned_potential_in_10⁻⁶/K": null, "mean_linear_thermal_expansion_from_300_to_1000_K_by_a_learned_potential_in_10⁻⁶/K": null, "mean_Grüneisen_parameter_at_300_K_by_a_learned_potential": null, "thermal_pressure_coefficient_at_300_K_by_a_learned_potential_in_MPa/K": null, "Reuss_bulk_modulus_at_300_K_by_a_learned_potential_in_GPa": null, "heat_capacity_at_constant_pressure_at_300_K_by_a_learned_potential_in_J/(K·mol_of_atoms)": null, "thermal_expansion_along_a_at_300_K_by_a_learned_potential_in_10⁻⁶/K": null, "thermal_expansion_along_b_at_300_K_by_a_learned_potential_in_10⁻⁶/K": null, "thermal_expansion_along_c_at_300_K_by_a_learned_potential_in_10⁻⁶/K": null}, "structure": {"cell": {"a": 8.06, "c": 6.859}, "sites": [["Tl", "4a", 0, 0, 0.25], ["In", "4b", 0, 0.5, 0.25], ["Se", "8h", 0.1736, 0.6736, 0]], "relaxed_in": "r²SCAN+rVV10", "starting_structure": "a measured one from the Crystallography Open Database"}, "notes_on_the_results": {"notes": ["Thermal expansion, quasi-harmonic to first order, in the learned potential PET-MAD, which learned r²SCAN: not settled, since on a structure that the potential relaxed and DFT didn't, the crystal's phonons, averaged over its pulls and pushes, have an imaginary mode of 12i cm⁻¹ at q = (0.05, 0.01, 0.75), which has 80% of its kinetic energy on Tl. It may be unstable, or turn so under a slight strain, but a potential can also invent such a mode. Here q is in the reciprocal axes of the conventional cell."]}, "run_times": {"this_calculation": ["The learned potential PET-MAD, relaxation (8 atoms): 12 s on 4 vCPUs (AMD EPYC).", "The learned potential PET-MAD, relaxation, and quasi-harmonic phonons in supercells (8-atom unit cell): 2.2 min on 4 vCPUs (AMD EPYC).", "Together these used 9.5 vCPU-minutes."]}}